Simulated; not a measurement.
{"formula": "CaMgSi", "space_group": "Pnma", "property": "sound speeds, the Debye temperature, and rough estimates of the thermal conductivity", "method": {"name": "Christoffel's equation for sound, starting from the crystal as relaxed in r²SCAN+D3", "program": "dft", "run_in": "r²SCAN+D3", "by_quantity": ["Debye temperature, longitudinal speed of sound, transverse speed of sound: r²SCAN+D3, from the elastic constants"], "in_general": "The elastic constants, from strained cells in the ground state's own method, give the speeds and the Debye temperature. Cahill's model gives the conductivity of a glass, and Slack's formula a rough one for the crystal, with no scattering calculated and the anharmonicity guessed from Poisson's ratio. In our test on 51 measured crystals, with r²SCAN's elastic constants, Slack's was typically off by a factor of 2.6, either way. The ground state's own program gives the stresses. Our own scripts fit the elastic constants to them, and apply the published formulas."}, "structure": {"cell": {"a": 7.418, "b": 4.401, "c": 8.205}, "sites": [["Ca", "4c", 0.0185, 0.25, 0.1815], ["Mg", "4c", 0.1441, 0.25, 0.5643], ["Si", "4c", 0.2709, 0.25, 0.8863]], "relaxed_in": "r²SCAN+D3", "starting_structure": "a measured one from the Crystallography Open Database"}, "values": {"longitudinal_sound_speed_of_a_polycrystal_in_km/s": 7.16, "shear_sound_speed_of_a_polycrystal_in_km/s": 4.5, "Debye_mean_of_the_sound_speeds_in_km/s": 4.94, "highest_sound_speed_in_any_direction_in_km/s": 7.63, "lowest_sound_speed_in_any_direction_in_km/s": 3.92, "acoustic_impedance_of_a_polycrystal_in_MRayl": 16.4, "Debye_temperature_from_the_elastic_constants_in_K": 522, "least_lattice_thermal_conductivity_at_300_K_by_Cahill's_model_in_W/(m_K)": 0.96, "lattice_thermal_conductivity_at_300_K_by_Slack's_formula_in_W/(m_K)": 18.4}, "notes_on_the_results": {"notes": ["Sound, from the elastic constants by the DFT code's r²SCAN+D3: in a polycrystal 7.16 km/s lengthwise and 4.50 in shear, from a bulk modulus of 55.7 GPa, a shear modulus of 46.4 GPa and a density of 2.29 g/cm³. Its acoustic impedance is 16.4 MRayl.", "The three waves' speeds in km/s are 7.24, 4.60 and 4.37 along a; 7.36, 4.97 and 4.60 along b; 6.49, 4.97 and 4.37 along c. Over all directions they range from 3.92 to 7.63.", "Debye temperature: 522 K, from a mean speed of 4.94 km/s, which is over the single crystal's directions and weights the slowest waves most.", "Cahill's model gives 0.96 W/(m K) at 300 K for the conductivity that its lattice would have as a glass, which is roughly the least that it could have.", "Slack's formula gives 18 W/(m K) at 300 K, for 12 atoms in the primitive cell and a Grüneisen parameter of 1.19, which is only guessed from Poisson's ratio, 0.17. No scattering of phonons was calculated."]}, "run_times": {"this_calculation": ["r²SCAN+D3 relaxation in a fixed cell for the elastic constants, 6 runs (12 atoms, 1,215 k-points): from 53 s to 1.8 min (both of those: 3 steps) on 16 vCPUs, summing to 7.9 min."]}}